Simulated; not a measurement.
{"formula": "Tl5PuTe4", "space_group": "C2/m", "property": "magnetic ordering temperature, exchange couplings and magnons", "method": {"name": "r²SCAN+rVV10 fit to collinear orders' energies, with a classical Monte Carlo", "program": "The DFT code and UppASD 6.0.2", "known_error": "Our tests had too few crystals with such spins to give its error."}, "notes": ["The couplings are from the energies of collinear orders, with the relaxed crystal held. 14 runs were made, in cells of up to 40 atoms. The k-meshes have 18 to 36 points.", "The Curie–Weiss temperature is much rougher than an ordering temperature, and can have the wrong sign where couplings compete.", "With the same couplings, quantum spins S would have mean-field and Curie–Weiss temperatures (S + 1)/S times as large as these classical ones.", "The remaining notes are on the crystal's structure and ground state.", "A partly filled 5f shell has several states in r²SCAN, and a calculation can end in one that is up to 0.1 eV per atom above the lowest, with another gap and another ranking of the magnetic orders.", "The ground state's band edges weren't searched for again with spin–orbit coupling, so its gap with that may be too wide. The ground state's two gaps alone don't show whether spin–orbit coupling has inverted the bands.", "With moments on an open 5f shell, the gap in r²SCAN+rVV10 was typically one to two thirds of HSE06's in our tests, both without spin–orbit coupling, which may narrow them.", "With spin–orbit coupling a gap in r²SCAN+rVV10 is usually too narrow, unless the bands are inverted, so it needn't be nearer the real one than the gap without.", "r²SCAN+rVV10 can choose the wrong magnetic order, or give one to a crystal that really has none."], "caution": "Some of these results are doubtful; see the notes after them.", "structure": {"cell": {"a": 18.15, "b": 4.688, "c": 8.865, "beta": 112.91}, "sites": [["Tl", "2a", 0, 0, 0], ["Tl", "4i", 0.2687, 0, 0.3796], ["Tl", "4i", 0.3617, 0, 1.0018], ["Pu", "2c", 0, 0, 0.5], ["Te", "4i", 0.1677, 0, 0.786], ["Te", "4i", 0.4432, 0, 0.672]], "relaxed_in": "r²SCAN+rVV10", "starting_structure": "a calculated one from the Alexandria database"}, "values": {"neel_temperature_K": null}, "ground_state": {"method": "r²SCAN+rVV10", "program": "dft", "energy_above_hull_meV_per_atom": 33, "magnetic_order": "antiferromagnetic"}, "notes_on_the_results": {"notes": ["Because of the f moments of Pu, none of the figures below is given as a value.", "They are fitted to E = −Σ J e·e over pairs of unit vectors, so a positive J favours parallel spins. There are 4 couplings, out to 9.4 Å, which take in those of longer bonds. Of the couplings, 1 is too small to tell from none, and taken as none. The fit misses the energies by 0.11 meV per spin, where those energies span 5.9 meV per spin. So large a misfit could hide weak couplings that matter, so the results are rough. The spins are Pu 5.0 μB, by the orders' net moments. Spin–orbit coupling is left out, and the functional describes the f moments of Pu badly, so what follows may be far from the truth.", "The chief couplings in meV, each with the first atom's number of such neighbours and how their spins lie: Pu–Pu −2.76 (2 at 4.69 Å, opposed), +0.31 (2 at 9.37 Å, parallel), −0.13 (4 at 9.37 Å, half opposed).", "All of one atom's couplings add up to: Pu +6.12 meV. In such a sum each counts as positive where it favours this order. In the model, parallel spins lie 5.8 meV per spin above this order, with the structure held.", "In the model this order is stable against every small turn, so no spiral, canting or other order lies lower.", "In a classical Monte Carlo (UppASD) it orders at 0.75 K, against 24 K in mean field. Its couplings of over a twentieth of the strongest join the spins only into chains. The Monte Carlo's figure then rests on what little holds the order together, and on the shape of the sample that was simulated, so it isn't given as a value. Whether and where the real crystal orders would also depend on quantum fluctuations and on the anisotropy, which is left out. The Curie–Weiss temperature is −21 K for these classical spins.", "Magnons, by UppASD's linear spin-wave theory without anisotropy: their band is 2.8 meV wide, and long waves travel at 1.9 km/s in the fastest direction. The long waves' speed in the slowest direction couldn't be settled.", "The remaining notes are on the crystal's structure and ground state.", "The ground state's moments on plutonium are the spins alone, without the orbital moments that spin–orbit coupling brings. The real moments on plutonium, and their order, may be quite different, or they may vanish."]}, "run_times": {"this_property": ["r²SCAN+rVV10 single point, 14 runs (spin-polarised): from 52 s (20 atoms, 36 k-points) to 16 min (40 atoms, 18 k-points) on 16 vCPUs, summing to 65 min.", "UppASD, classical Heisenberg Monte Carlo temperature scan with the model's ground state and spin waves (2 spins and 8 couplings per cell, supercells of some thousands of spins): 27 s on 16 vCPUs (Intel Xeon).", "Together these used 17 vCPU-hours."]}}